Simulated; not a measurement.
{"formula": "SrYb(OH)2Cl2", "space_group": "P3m1", "property": "spin–orbit splittings at the band edges", "method": {"name": "r²SCAN with spin–orbit coupling", "program": "dft", "known_error": "In our tests on 11 semiconductors with no atom heavier than tellurium, r²SCAN's split-off energies were typically 5% under the measured ones (in Carrier and Wei, arXiv:cond-mat/0403409), while its gaps are usually too narrow, and its spin splittings have had only one test against measurement (Sakano et al., arXiv:1205.3005)."}, "notes": ["The bands, and so the gap, were made self-consistent with spin–orbit coupling, with no atom moved.", "The remaining notes are on the crystal's structure and ground state.", "r²SCAN binds trivalent Yb too weakly, by about 0.6 eV for each Yb atom beyond its usual error, and divalent YbCl₂ by 0.4, in our tests against measurement.", "r²SCAN puts ytterbium's filled 4f states too high, so the real gap may be much wider than r²SCAN's.", "With spin–orbit coupling a gap in r²SCAN is usually too narrow, so it needn't be nearer the real one than the gap without."], "structure": {"cell": {"a": 4.019, "c": 9.811}, "sites": [["Sr", "1a", 0, 0, 0], ["Yb", "1b", "1/3", "2/3", 0.4985], ["O", "1c", "2/3", "1/3", 0.4384], ["O", "1c", "2/3", "1/3", 0.9269], ["H", "1c", "2/3", "1/3", 0.3399], ["H", "1c", "2/3", "1/3", 0.8285], ["Cl", "1a", 0, 0, 0.6783], ["Cl", "1b", "1/3", "2/3", 0.1963]], "relaxed_in": "r²SCAN", "starting_structure": "a calculated one from the Open Quantum Materials Database"}, "values": {"r²SCAN_gap_without_the_coupling_eV": 0.26, "r²SCAN_gap_with_the_coupling_eV": 0.0}, "ground_state": {"method": "r²SCAN", "program": "dft", "energy_above_hull_meV_per_atom": 72, "magnetic_order": "none"}, "notes_on_the_results": {"notes": ["With the coupling any gap is under 0.05 eV in this functional, so there are no band edges to tell of.", "The remaining notes are on the crystal's structure and ground state.", "Spin–orbit coupling takes the ground state's density of states at the Fermi level from 0.00 to 3.24 per eV per atom."]}, "run_times": {"this_property": ["r²SCAN+SOC single point with band energies (8 atoms, 144 k-points, with a search for the band edges over many further k-points): 20 s on 16 vCPUs (Intel Xeon)."]}}